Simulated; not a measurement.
{"formula": "NiSi2P3", "space_group": "Imm2", "property": "electron–phonon coupling and superconductivity", "method": {"name": "Harmonic phonons and their coupling to the electrons by linear response in r²SCAN, without spin–orbit coupling, and then the isotropic Eliashberg equations, with an assumed μ* of 0.13, the conventional value (arXiv:cond-mat/9604124), which we take at the phonons' root mean square energy", "program": "dft", "known_error": "In our tests on 39 superconductors it gave 0.3 to 5.5 times the measured transition temperature, and typically 1.3 times, on 20 its λ was typically 1.5 times the value inferred from experiment, and a few metals that hardly superconduct, or don't, got transitions of up to 12 K."}, "notes": ["The mesh of phonons stands for a supercell 11 Å wide. The electrons' smearing of 0.4 eV, with which the phonons were calculated, can hide a weak charge-density wave. For the sums over the Fermi surface, the phonons and their coupling were interpolated onto a much denser mesh.", "A transition temperature of zero means that none was found down to 0.1 K."], "caution": "Some of these results are doubtful; see the notes after them.", "values": {"electron_phonon_coupling_lambda": 0.2, "lambda_by_the_element_that_moves": {"Ni": 0.07, "Si": 0.05, "P": 0.08}, "three_lowest_branches_share_of_lambda_percent": 58, "most_strongly_coupled_share_of_the_zone_that_gives_half_of_lambda_percent": 21, "superconducting_temperature_K": 0.0, "superconducting_temperature_at_other_mu_star_K": {"0.10": 0, "0.16": 0}, "superconducting_temperature_anisotropic_K": 0.0, "sommerfeld_coefficient_with_phonon_enhancement_mJ_per_K2_per_mol_of_formula_units": 3.5, "states_of_both_spins_at_fermi_level_per_eV_per_atom": 0.21, "plasma_energy_eV": 2.6, "root_mean_square_fermi_speed_1e6_m_per_s": 0.47, "coupling_weighted_logarithmic_mean_phonon_energy_meV": 19, "coupling_weighted_root_mean_square_phonon_energy_meV": 30, "lambda_times_mean_square_phonon_energy_meV2": 170, "phonon_energy_below_which_half_of_lambda_lies_meV": 15, "highest_phonon_energy_meV": 64}, "structure": {"cell": {"a": 3.511, "b": 11.086, "c": 5.284}, "sites": [["Ni", "2a", 0, 0, 0], ["Si", "4d", 0, 0.3352, 0.0098], ["P", "2b", 0, 0.5, 0.2585], ["P", "4d", 0, 0.162, 0.2408]], "relaxed_in": "r²SCAN", "starting_structure": "a calculated one from the Materials Project"}, "ground_state": {"method": "r²SCAN", "program": "dft", "energy_above_hull_meV_per_atom": 5, "magnetic_order": "none"}, "notes_on_the_results": {"notes": ["With an eighth of the points on the mesh for the Fermi surface, λ comes out within 1%. The full mesh's density of states is within 3% of the converged one. The phonons' own mesh wasn't refined. The phonons were calculated directly at none of the wavevectors that would double the primitive cell, so an instability there could be missed."]}, "run_times": {"this_property": ["r²SCAN single point, 2 runs (6 atoms): 16 s (96 k-points) and 36 s (960 k-points) on 4 vCPUs (Intel Xeon).", "r²SCAN relaxation (6 atoms, 432 k-points, 5 steps): 35 s on 4 vCPUs (Intel Xeon).", "r²SCAN DFPT electron–phonon coupling with its ground state, Boltzmann resistivity and Eliashberg equations (6 atoms, 405 k-points, 15-point q-mesh, 7,680-point fine k- and q-mesh): 56 min on 60 vCPUs (Intel Xeon).", "Together these used 56 vCPU-hours."]}}